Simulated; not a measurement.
{"film": "amorphous In–Ga–Zn oxide (In:Ga:Zn = 3:1:2)", "defect": "one added F", "series": "Added F atoms in amorphous In–Ga–Zn oxide (In:Ga:Zn = 3:1:2), from site to site", "method": "Plane-wave PAW DFT in our DFT code, at the one k-point (¼, ¼, ¼) and at the film's own fixed lattice. r²SCAN found the structures, with the middle of a smooth cutoff at 330 eV in the searches and then at 540 eV. HSE06, DD-PBE0 and HISS are single points at those structures, at 510 eV. DD-PBE0 has 1/ε∞ = 0.26 of exact exchange, by the film's calculated ε∞, and HISS is a double range-separated hybrid. An even number of electrons was relaxed without spin, and then tested for a lower magnetic state in r²SCAN, but not in the hybrids. \"HSE06, relaxed\" is no single point, but has each structure converged again in HSE06. At each charge DFT relaxed starting structures about the site. Where a first round of those gave a form of the wanted sort, with an even number of electrons, a learned potential proposed more. The lowest form of that sort was taken, which needn't be the lowest in the cell. Where hops were searched, it then settled, step by step, into any lower minimum that it reaches with its charge kept, either over less than 0.2 eV or, if that minimum is no hop away, by a way no higher than its lowest hop. The film wasn't annealed about it. Only the ion F⁻ was searched, between the film's atoms or in the place of an O that it pushes out. The first starts lay within about 3.5 Å of the chosen O, and were followed wherever they relaxed to. A formation energy has the Fermi level at the same method's conduction edge, counts F from ½F₂ at rest, and has Kumagai and Oba's correction for a charge's images. The edges are from a 2×2×2 mesh through Γ. Electrons that spread over more than a quarter of the atoms are the band's, and give no value. Atoms' charges and spins, lengths and harmonic wavenumbers are r²SCAN's, the last with all but the defect's own atoms held. A free energy adds the ideal gases, those atoms' modes and an O₂'s spin states, less the chosen O's three modes for each O of the film that those atoms include or replace, and no other change in the film's vibrations or edges. To see whether the glass itself had relaxed, each of r²SCAN's forms was undone and relaxed, which can miss a gain. A form one hop away wasn't, and may include one. It's the end of a hop that was recorded, and others may end lower. In, Ga and Zn count as bonded to O, F or N within 2.65, 2.35 and 2.5 Å, and to Cl within 0.35 more. Two anions are bonded within 2.1 Å, or 2.3 with Cl. A metal's count of O leaves out an added O₂. Its bond to O is broken or made if it passes that length by 0.15 Å on both sides. Coordinates are in Å from the middle of the defect's anions, or from the O that has most of a lone hole, as are a form's distances to the chosen site and to other forms. The film's change leaves out any atom that is added or taken out, with its bonds.", "film's_making": "The film is modelled by 7 cubic, periodic and stoichiometric cells of 168 atoms, with no surface and no hydrogen of their own. A learned potential cooled each from a melt, at 10 K/ps from 1,900 to 700 K, at no pressure. 1 more of this film's cells was dropped for beginning to crystallise. r²SCAN relaxed the cells to zero pressure, though a cube keeps a shear stress of about 1 GPa, and aged them: it put a vacancy (neutral, and +2) or a proton at each O, or a hydride beside each metal atom, relaxed, undid that and relaxed again, and kept any form that was over 0.04 eV lower with no O–O or metal–metal bond. A wider search can still find lower ones. A sputtered or ALD film isn't made so, and its structure may differ.", "known_errors": "At 30 sites of ten such defects in three compositions, r²SCAN's search was repeated with up to twice the starts and other random shakes. Of their 55 forms, 51 kept their energy within 0.05 eV. The other four differed by 0.3 to 0.5 eV (20 to 35% of r²SCAN's mean gap), two each way, so a search can miss a lower form. In cells four times as large, relaxed again in r²SCAN at the lower cutoff and with no new search, 55 formation energies moved by 0.13 eV, and 39 levels by 0.12 (root mean squares; both about 9% of that gap). Those of charged added O, of two holes and of two trapped electrons moved by up to 0.5. At the same structures, 16 r²SCAN levels differed in VASP by 0.04 eV, and 47 formation energies by 0.08 (root mean squares; 3 and 6% of that gap).", "lab_check": "No energy or level of this defect in an amorphous film was compared with a measurement, so those and their trends with composition are unchecked. In crystals, the enthalpies of making ZnF₂ and GaF₃ from their metals' oxides and F₂, with O₂ given off, were compared with measured ones, at 298 K and with r²SCAN's harmonic modes. HSE06's were 2.5% off (0.05 eV for each F; a root mean square), within our bar of 0.2 eV, r²SCAN's and DD-PBE0's 3%, and HISS's 6%. HSE06's gap of amorphous InGaZnO₄ is 21% under measured ones, and DD-PBE0's and HISS's are 8 to 9% over.", "cell": {"atoms": "In36 Ga12 Zn24 O96", "side_Å": 12.93, "film's_density_g/cm³": 6.19}, "site": "cell 4, site 73, an O that was chosen at random, apart from its cell's others", "cell's_gap_eV": {"r²SCAN": 1.07, "HSE06": 2.15, "DD-PBE0": 2.94, "HISS": 3.04, "HSE06, relaxed": 2.22}, "calculated_static_permittivity_in_the_correction": 13.9, "charges": [{"charge": "−1", "starting_structures": "45", "it_is": "a fluoride ion", "its_anions": [{"atom": "F", "its_metals_(and_how_many_O_each_has)": "Ga at 2.06 Å (4 O), In at 2.07 Å (5 O), Zn at 2.35 Å (4 O)", "Bader_charge_e": -0.81}], "from_the_chosen_site_Å": 4.7, "film's_change": {"furthest_move": "Ga by 0.37 Å"}, "atoms_within_3.5_Å_xyz": "F 0.00 0.00 0.00; Ga -1.35 -0.55 1.45; In 1.60 0.46 -1.22; Zn -0.98 2.13 -0.13; O -2.02 -1.37 -0.08; O -1.45 1.31 1.65; O 0.26 -1.28 2.30; O 0.90 2.44 -0.51; O 2.67 -0.71 0.25; O 1.21 -1.50 -2.12; O -1.89 1.44 -1.84; In -0.72 -2.38 -1.82; In 2.14 -0.35 2.22; O 1.59 1.74 2.37; O 0.81 1.23 -3.02; Zn 2.33 -2.38 -0.68", "its_own_atoms'_wavenumbers_cm⁻¹": [494, 235, 186], "formation_energy_eV": {"r²SCAN": -2.8, "HSE06": -2.75, "DD-PBE0": -3.12, "HISS": -3.46, "HSE06, relaxed": -2.78}, "of_which_the_images'_correction_in_r²SCAN_eV": 0.1, "to_add_for_a_free_energy_eV": {"against": "1 bar of F₂", "100 °C": 0.33, "250 °C": 0.45}}], "note_on_the_runs": "A run of rough relaxations has up to four, with the time of all and the steps of the longest.", "run_times": ["rough r²SCAN relaxations of a search, in our DFT code, 13 runs (168 to 169 atoms): 71 to 800 s each on 4 vCPUs (AMD EPYC, Intel Xeon).", "relaxations with a learned potential, and not DFT (169 atoms): 8 s on one shared H100.", "r²SCAN relaxation and single point, in our DFT code, 2 runs (168 to 169 atoms): 200 to 282 s each on 8 vCPUs (AMD EPYC).", "single points in HSE06, DD-PBE0, HISS, with the search for lower states, in our DFT code (169 atoms): 70 s on one H100.", "HSE06 relaxation and single point, in our DFT code (169 atoms): 28 s on one H100.", "r²SCAN force constants by finite differences, in our DFT code, 2 runs (168 to 169 atoms): 189 to 204 s each on 8 vCPUs (AMD EPYC).", "the molecule F₂ in each method, with its modes, in our DFT code (2 atoms): 148 s on 8 vCPUs (AMD EPYC).", "rough r²SCAN relaxations of a search, in our DFT code (168 atoms): 65 s on 8 vCPUs (AMD EPYC).", "single points in HSE06, DD-PBE0, HISS, with the search for lower states, in our DFT code (168 atoms): 54 s on one H200.", "HSE06 relaxation and single point, in our DFT code (168 atoms): 21 s on one H200.", "single points in r²SCAN, HSE06, DD-PBE0, HISS, with the search for lower states, in our DFT code (168 atoms): 129 s on one H200.", "single points in HSE06, with the search for lower states, in our DFT code (168 atoms): 40 s on one H200."]}